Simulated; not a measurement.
{"material": "amorphous Zr₀.₆Al₀.₄O₁.₈ on Ge", "family": "amorphous insulators on silicon, germanium and other cubic channels", "design": {"channel": "Ge", "host": "Zr", "guest": "Al", "share": 0.4, "nitrogen": 0}, "what": "one periodic stack of amorphous Zr₀.₆Al₀.₄O₁.₈ and Ge(001), with two interfaces", "formula": "Al18Zr27Ge88O97", "method": "A stack is periodic, with two abrupt interfaces on Ge(001), and has no native oxide, interlayer, hydrogen or fixed charge. The insulator has just enough extra anions to take the electrons of the faces' cut bonds. The insulator was melted and quenched between the faces by the learned potential PET-MAD, with every mass set to 25 u, under restraints that keep the channel whole, its back bonds free of anions, the anions apart and the film unpolarised. Then r²SCAN relaxed it for up to about eight steps at one k-point, with the channel's inner planes held, and lined up the two sides by the potentials at their atoms. The insulator's edges are medians over 6 cells of the glass alone, which PET-MAD quenched and r²SCAN relaxed. They are from PBE0 with 1/ε∞ of exact exchange, in one snapshot of PET-MAD's zero-point and 300 K vibrations. The channel's edges are HSE06's at r²SCAN's lattice, with the valence edge raised as spin–orbit coupling raises r²SCAN's. The code is our DFT code, but for the channel's lattice and spin–orbit shift and the glass's ε∞, which are VASP's.", "check_against_measurements": {"summary": "This method failed its check, against internal photoemission from one group on 12 channels and photoemission from seven groups on silicon. Between channels, a change in the insulator's conduction edge over the channel's valence edge was 0.68 eV off (root mean square), where 0.5 was allowed and predicting no change gives 0.70. A change of insulator was 0.69 eV off for electrons, against 0.64, and 0.87 for holes, against 0.92. Without silica, both were about twice as far off as predicting no change. Against internal photoemission, the conduction edges of insulators other than silica lay 0.5 eV too low on silicon, on average, and 0.5 eV too high on germanium. Barriers for holes were 0.7 eV too high on average, and Al₂O₃'s and HfO₂'s on silicon 0.9 to 2.3 eV too high. Nine of the alloy channels weren't compared, SiGe among them. The channel's gap, which the barrier for electrons subtracts, is unchecked, as are the density, the permittivity and the bonds.", "properties": {}}, "caveats": ["The potential feels no long-range field, and it sets where the ions near the interface end up, and so the interface's dipole. Melting eight pairs again in r²SCAN moved their mean barriers by up to 0.7 eV, and the standard errors leave that out.", "A stack has a gap if r²SCAN gives it over 0.3 eV at its one k-point. The others are averaged in, and the mean is unsound if they are the majority.", "By our own rule, a cell is partly crystallised if its cations' strongest Bragg peak is over half a perfect crystal's. Glassy ones have 0.15 to 0.4 of it, and some lie between.", "The hybrid's gaps of these glasses can miss those of real films by about 2 eV either way. Silica's is 9.9 eV against a measured 8.9 (Afanas'ev and Stesmans, 2000)."], "this_stack": {"electron_barrier_ev": 2.248, "hole_barrier_ev": 3.214, "r2scan_gap_at_one_k_point_ev": 0.862}, "mean_of_all_stacks": {"electron_barrier_ev": 2.466, "hole_barrier_ev": 2.996, "percent_with_a_gap": 80.0}, "partly_crystallised": false, "strongest_bragg_peak_of_the_cations": 0.261, "mean_atom_of_the_channel_faces": {"bonds_to_insulator_anions": 2.188, "bonds_to_insulator_cations": 0.062, "bonds_along_the_face": 0.0, "share_with_under_four_bonds": 0.0}, "largest_force_left_ev_angstrom": 0.026, "quench_ps": 14.4, "structure_from_learned_potential": {"lattice_angstrom": [[11.361, 0.0, 0.0], [0.0, 11.361, 0.0], [0.0, 0.0, 30.676]], "sites_fractional": [["Ge", 0.0217, 0.0086, 0.4628], ["Ge", 0.2496, 0.2188, 0.4685], ["Ge", 0.0022, 0.4961, 0.4624], ["Ge", 0.2228, 0.7123, 0.4626], ["Ge", 0.5255, 0.0305, 0.4655], ["Ge", 0.7561, 0.2456, 0.4682], ["Ge", 0.5284, 0.5198, 0.4585], ["Ge", 0.7367, 0.7258, 0.469], ["Ge", 0.1328, 0.3671, 0.4212], ["Ge", 0.3826, 0.1213, 0.416], ["Ge", 0.1271, 0.8639, 0.4172], ["Ge", 0.38, 0.6265, 0.4168], ["Ge", 0.6373, 0.3719, 0.4177], ["Ge", 0.8727, 0.1193, 0.4193], ["Ge", 0.6283, 0.8733, 0.423], ["Ge", 0.8716, 0.6208, 0.4181], ["Ge", 0.0007, 0.2474, 0.3733], ["Ge", 0.2499, 0.9972, 0.3716], ["Ge", 0.9952, 0.7479, 0.3714], ["Ge", 0.2533, 0.4969, 0.3725], ["Ge", 0.5024, 0.2541, 0.3716], ["Ge", 0.7493, 0.9941, 0.3727], ["Ge", 0.5013, 0.7567, 0.3724], ["Ge", 0.7523, 0.4984, 0.3703], ["Ge", 0.125, 0.125, 0.3241], ["Ge", 0.375, 0.375, 0.3241], ["Ge", 0.125, 0.625, 0.3241], ["Ge", 0.375, 0.875, 0.3241], ["Ge", 0.625, 0.125, 0.3241], ["Ge", 0.875, 0.375, 0.3241], ["Ge", 0.625, 0.625, 0.3241], ["Ge", 0.875, 0.875, 0.3241], ["Ge", 0.0, 0.0, 0.2778], ["Ge", 0.25, 0.25, 0.2778], ["Ge", 0.0, 0.5, 0.2778], ["Ge", 0.25, 0.75, 0.2778], ["Ge", 0.5, 0.0, 0.2778], ["Ge", 0.75, 0.25, 0.2778], ["Ge", 0.5, 0.5, 0.2778], ["Ge", 0.75, 0.75, 0.2778], ["Ge", 0.125, 0.375, 0.2315], ["Ge", 0.375, 0.125, 0.2315], ["Ge", 0.125, 0.875, 0.2315], ["Ge", 0.375, 0.625, 0.2315], ["Ge", 0.625, 0.375, 0.2315], ["Ge", 0.875, 0.125, 0.2315], ["Ge", 0.625, 0.875, 0.2315], ["Ge", 0.875, 0.625, 0.2315], ["Ge", 0.0, 0.25, 0.1852], ["Ge", 0.25, 0.0, 0.1852], ["Ge", 0.0, 0.75, 0.1852], ["Ge", 0.25, 0.5, 0.1852], ["Ge", 0.5, 0.25, 0.1852], ["Ge", 0.75, 0.0, 0.1852], ["Ge", 0.5, 0.75, 0.1852], ["Ge", 0.75, 0.5, 0.1852], ["Ge", 0.125, 0.125, 0.1389], ["Ge", 0.375, 0.375, 0.1389], ["Ge", 0.125, 0.625, 0.1389], ["Ge", 0.375, 0.875, 0.1389], ["Ge", 0.625, 0.125, 0.1389], ["Ge", 0.875, 0.375, 0.1389], ["Ge", 0.625, 0.625, 0.1389], ["Ge", 0.875, 0.875, 0.1389], ["Ge", 0.9959, 0.0015, 0.0921], ["Ge", 0.2489, 0.2531, 0.0934], ["Ge", 0.997, 0.5038, 0.0934], ["Ge", 0.2571, 0.7459, 0.0919], ["Ge", 0.4988, 0.0035, 0.0897], ["Ge", 0.7482, 0.2509, 0.0898], ["Ge", 0.5043, 0.5014, 0.0904], ["Ge", 0.7479, 0.7544, 0.092], ["Ge", 0.124, 0.38, 0.0499], ["Ge", 0.3737, 0.1381, 0.0453], ["Ge", 0.1253, 0.8721, 0.0508], ["Ge", 0.3929, 0.6348, 0.0423], ["Ge", 0.6325, 0.3854, 0.0417], ["Ge", 0.8658, 0.117, 0.0434], ["Ge", 0.6265, 0.8774, 0.0433], ["Ge", 0.8789, 0.6332, 0.0478], ["Ge", 0.0022, 0.2486, 0.0069], ["Ge", 0.2568, 0.9892, 0.007], ["Ge", 0.0082, 0.7515, 0.0015], ["Ge", 0.2444, 0.5149, 0.0055], ["Ge", 0.5068, 0.2549, 0.9973], ["Ge", 0.766, 0.9693, 0.9914], ["Ge", 0.5263, 0.7519, 0.9893], ["Ge", 0.7452, 0.5375, 0.997], ["O", 0.9512, 0.0349, 0.9212], ["O", 0.2714, 0.4926, 0.9483], ["O", 0.4417, 0.8778, 0.8607], ["O", 0.2836, 0.7611, 0.9079], ["Al", 0.9169, 0.3306, 0.5303], ["O", 0.1418, 0.1044, 0.4851], ["O", 0.3486, 0.0763, 0.8904], ["Al", 0.0289, 0.5609, 0.5633], ["O", 0.2906, 0.1372, 0.8132], ["O", 0.8848, 0.7389, 0.6835], ["O", 0.5991, 0.71, 0.853], ["O", 0.4947, 0.5673, 0.907], ["Al", 0.1654, 0.6429, 0.7169], ["O", 0.252, 0.7818, 0.7158], ["O", 0.3925, 0.4864, 0.661], ["Al", 0.4176, 0.3552, 0.5373], ["Al", 0.2057, 0.9025, 0.6834], ["Zr", 0.062, 0.2963, 0.6119], ["O", 0.3839, 0.9074, 0.9896], ["O", 0.6367, 0.6371, 0.9737], ["O", 0.4431, 0.4802, 0.8308], ["Zr", 0.8021, 0.3505, 0.8134], ["Zr", 0.0335, 0.8436, 0.8017], ["O", 0.0212, 0.0447, 0.8034], ["O", 0.3589, 0.6949, 0.7994], ["O", 0.6126, 0.9532, 0.8057], ["Zr", 0.6114, 0.2243, 0.9086], ["O", 0.3262, 0.7145, 0.6003], ["Zr", 0.4222, 0.693, 0.8634], ["Zr", 0.9832, 0.3816, 0.7103], ["O", 0.1398, 0.6443, 0.6579], ["Al", 0.8192, 0.469, 0.6219], ["O", 0.236, 0.3302, 0.871], ["Zr", 0.6564, 0.8921, 0.8694], ["O", 0.833, 0.1724, 0.7974], ["O", 0.9045, 0.366, 0.5891], ["O", 0.3692, 0.3652, 0.7682], ["Zr", 0.2915, 0.5215, 0.7955], ["O", 0.9662, 0.3141, 0.8564], ["O", 0.6198, 0.1428, 0.4875], ["O", 0.1074, 0.1344, 0.8817], ["Al", 0.0933, 0.094, 0.5458], ["Zr", 0.2227, 0.8221, 0.5703], ["Zr", 0.9883, 0.7251, 0.6334], ["Al", 0.5622, 0.9286, 0.7509], ["Zr", 0.3171, 0.3549, 0.7016], ["Al", 0.991, 0.9848, 0.6321], ["O", 0.8918, 0.9079, 0.7584], ["O", 0.2, 0.9769, 0.9507], ["O", 0.8193, 0.786, 0.512], ["O", 0.0279, 0.747, 0.9428], ["Al", 0.2478, 0.1747, 0.8659], ["O", 0.5136, 0.1792, 0.7885], ["Zr", 0.9036, 0.8598, 0.9127], ["Zr", 0.454, 0.0454, 0.8285], ["O", 0.9173, 0.8762, 0.5988], ["Al", 0.824, 0.1681, 0.6604], ["O", 0.0498, 0.104, 0.6031], ["O", 0.1319, 0.4658, 0.5894], ["O", 0.889, 0.8646, 0.9855], ["O", 0.7795, 0.2301, 0.8798], ["O", 0.9543, 0.2532, 0.6598], ["O", 0.4749, 0.085, 0.5949], ["O", 0.6402, 0.3552, 0.7845], ["O", 0.8991, 0.6823, 0.7871], ["Zr", 0.6506, 0.1407, 0.5641], ["Zr", 0.9238, 0.1124, 0.8565], ["O", 0.2713, 0.5651, 0.8688], ["O", 0.3066, 0.1707, 0.7167], ["O", 0.4127, 0.9314, 0.7672], ["O", 0.3244, 0.9727, 0.6598], ["O", 0.9072, 0.4312, 0.7728], ["Zr", 0.3881, 0.4252, 0.8972], ["O", 0.5248, 0.2943, 0.6902], ["Zr", 0.5145, 0.3844, 0.6245], ["O", 0.0517, 0.2121, 0.7449], ["O", 0.024, 0.817, 0.8632], ["O", 0.1088, 0.877, 0.6384], ["Zr", 0.1913, 0.0969, 0.76], ["O", 0.779, 0.4859, 0.8579], ["Al", 0.0925, 0.0802, 0.9348], ["O", 0.8601, 0.4534, 0.676], ["O", 0.1401, 0.6265, 0.9902], ["O", 0.5806, 0.0597, 0.8784], ["Zr", 0.6763, 0.5952, 0.8995], ["Zr", 0.6156, 0.215, 0.7362], ["Al", 0.8559, 0.9042, 0.5461], ["O", 0.908, 0.591, 0.6007], ["O", 0.4491, 0.3141, 0.9476], ["O", 0.4354, 0.4309, 0.4899], ["O", 0.1128, 0.9901, 0.7163], ["O", 0.966, 0.4858, 0.52], ["O", 0.5386, 0.2967, 0.5653], ["Zr", 0.9217, 0.086, 0.7459], ["Zr", 0.808, 0.7651, 0.7393], ["O", 0.1126, 0.1667, 0.9807], ["Zr", 0.273, 0.5554, 0.6189], ["O", 0.7873, 0.1989, 0.7161], ["O", 0.3278, 0.2243, 0.5239], ["O", 0.1489, 0.3658, 0.6727], ["O", 0.8241, 0.5449, 0.9463], ["Al", 0.4893, 0.337, 0.8073], ["O", 0.3821, 0.4542, 0.5794], ["O", 0.0406, 0.5453, 0.7239], ["O", 0.0514, 0.2487, 0.5435], ["O", 0.448, 0.9956, 0.5129], ["O", 0.7687, 0.7518, 0.8991], ["O", 0.6286, 0.6184, 0.4872], ["O", 0.2678, 0.5305, 0.7303], ["O", 0.1149, 0.4769, 0.8098], ["O", 0.7118, 0.1818, 0.623], ["O", 0.8989, 0.3389, 0.4705], ["O", 0.1982, 0.9121, 0.7936], ["Al", 0.0971, 0.4018, 0.8597], ["O", 0.8957, 0.0338, 0.6737], ["O", 0.4872, 0.2868, 0.8643], ["O", 0.9869, 0.984, 0.5218], ["O", 0.2642, 0.7868, 0.5105], ["O", 0.7788, 0.2475, 0.5278], ["O", 0.9232, 0.3142, 0.9644], ["O", 0.1186, 0.6075, 0.4805], ["O", 0.1218, 0.6906, 0.7753], ["Al", 0.3038, 0.8191, 0.7699], ["O", 0.5147, 0.8062, 0.9346], ["Zr", 0.3627, 0.9142, 0.9221], ["O", 0.6763, 0.391, 0.9239], ["O", 0.7397, 0.9988, 0.5538], ["Al", 0.3716, 0.0789, 0.551], ["Al", 0.0068, 0.5674, 0.7798], ["Zr", 0.8607, 0.3892, 0.9118], ["O", 0.09, 0.7034, 0.5709], ["O", 0.5627, 0.0531, 0.7121], ["O", 0.8251, 0.9564, 0.8564], ["O", 0.6441, 0.8098, 0.7328], ["O", 0.3573, 0.2603, 0.6398], ["O", 0.2311, 0.0126, 0.56], ["Zr", 0.4247, 0.1076, 0.6624], ["O", 0.6069, 0.1584, 0.9707], ["Zr", 0.1565, 0.6259, 0.9204], ["O", 0.0419, 0.4979, 0.9003], ["O", 0.6659, 0.4631, 0.6198], ["O", 0.7328, 0.9561, 0.9358]]}, "structure_after_r2scan": {"lattice_angstrom": [[11.361, 0.0, 0.0], [0.0, 11.361, 0.0], [0.0, 0.0, 30.676]], "sites_fractional": [["Ge", 0.018, 0.009, 0.4608], ["Ge", 0.2436, 0.2185, 0.4665], ["Ge", 0.0046, 0.5014, 0.4611], ["Ge", 0.2225, 0.717, 0.4608], ["Ge", 0.5253, 0.0338, 0.4641], ["Ge", 0.7562, 0.2474, 0.4654], ["Ge", 0.5256, 0.5206, 0.4569], ["Ge", 0.7343, 0.7244, 0.4671], ["Ge", 0.1306, 0.3684, 0.4212], ["Ge", 0.3796, 0.1221, 0.4157], ["Ge", 0.1248, 0.8654, 0.4163], ["Ge", 0.3787, 0.6283, 0.416], ["Ge", 0.6362, 0.3739, 0.4172], ["Ge", 0.8713, 0.12, 0.4181], ["Ge", 0.6271, 0.8741, 0.4229], ["Ge", 0.8704, 0.6208, 0.4174], ["Ge", 0.0011, 0.2471, 0.3725], ["Ge", 0.2492, 0.9973, 0.3706], ["Ge", 0.9943, 0.7473, 0.3704], ["Ge", 0.2524, 0.4967, 0.372], ["Ge", 0.5025, 0.2544, 0.371], ["Ge", 0.7489, 0.994, 0.3716], ["Ge", 0.5013, 0.757, 0.3715], ["Ge", 0.7516, 0.4986, 0.3692], ["Ge", 0.125, 0.125, 0.3241], ["Ge", 0.375, 0.375, 0.3241], ["Ge", 0.125, 0.625, 0.3241], ["Ge", 0.375, 0.875, 0.3241], ["Ge", 0.625, 0.125, 0.3241], ["Ge", 0.875, 0.375, 0.3241], ["Ge", 0.625, 0.625, 0.3241], ["Ge", 0.875, 0.875, 0.3241], ["Ge", 0.0, 0.0, 0.2778], ["Ge", 0.25, 0.25, 0.2778], ["Ge", 0.0, 0.5, 0.2778], ["Ge", 0.25, 0.75, 0.2778], ["Ge", 0.5, 0.0, 0.2778], ["Ge", 0.75, 0.25, 0.2778], ["Ge", 0.5, 0.5, 0.2778], ["Ge", 0.75, 0.75, 0.2778], ["Ge", 0.125, 0.375, 0.2315], ["Ge", 0.375, 0.125, 0.2315], ["Ge", 0.125, 0.875, 0.2315], ["Ge", 0.375, 0.625, 0.2315], ["Ge", 0.625, 0.375, 0.2315], ["Ge", 0.875, 0.125, 0.2315], ["Ge", 0.625, 0.875, 0.2315], ["Ge", 0.875, 0.625, 0.2315], ["Ge", 0.0, 0.25, 0.1852], ["Ge", 0.25, 0.0, 0.1852], ["Ge", 0.0, 0.75, 0.1852], ["Ge", 0.25, 0.5, 0.1852], ["Ge", 0.5, 0.25, 0.1852], ["Ge", 0.75, 0.0, 0.1852], ["Ge", 0.5, 0.75, 0.1852], ["Ge", 0.75, 0.5, 0.1852], ["Ge", 0.125, 0.125, 0.1389], ["Ge", 0.375, 0.375, 0.1389], ["Ge", 0.125, 0.625, 0.1389], ["Ge", 0.375, 0.875, 0.1389], ["Ge", 0.625, 0.125, 0.1389], ["Ge", 0.875, 0.375, 0.1389], ["Ge", 0.625, 0.625, 0.1389], ["Ge", 0.875, 0.875, 0.1389], ["Ge", 0.9935, 0.0022, 0.0922], ["Ge", 0.2473, 0.2533, 0.0933], ["Ge", 0.9965, 0.5029, 0.0934], ["Ge", 0.2546, 0.7472, 0.0917], ["Ge", 0.496, 0.0041, 0.0899], ["Ge", 0.7465, 0.2509, 0.0897], ["Ge", 0.502, 0.503, 0.0903], ["Ge", 0.7465, 0.7549, 0.0921], ["Ge", 0.12, 0.3769, 0.0487], ["Ge", 0.3675, 0.1353, 0.0443], ["Ge", 0.119, 0.8703, 0.05], ["Ge", 0.3867, 0.6335, 0.0412], ["Ge", 0.6269, 0.3834, 0.0412], ["Ge", 0.8622, 0.1159, 0.0427], ["Ge", 0.6212, 0.8762, 0.0431], ["Ge", 0.875, 0.6307, 0.0475], ["Ge", 0.9985, 0.2451, 0.006], ["Ge", 0.2502, 0.9862, 0.0063], ["Ge", 0.0024, 0.7483, 0.0011], ["Ge", 0.2368, 0.5144, 0.0055], ["Ge", 0.5002, 0.2526, 0.9973], ["Ge", 0.7605, 0.9666, 0.992], ["Ge", 0.5197, 0.7509, 0.9892], ["Ge", 0.7376, 0.5365, 0.9975], ["O", 0.9393, 0.0295, 0.9207], ["O", 0.2601, 0.4882, 0.9481], ["O", 0.4294, 0.8708, 0.8601], ["O", 0.2732, 0.7537, 0.9077], ["Al", 0.9122, 0.3304, 0.5282], ["O", 0.1356, 0.1058, 0.4833], ["O", 0.336, 0.0705, 0.8887], ["Al", 0.0179, 0.5564, 0.5639], ["O", 0.2768, 0.1315, 0.8118], ["O", 0.877, 0.7408, 0.6827], ["O", 0.5868, 0.7029, 0.8529], ["O", 0.483, 0.5597, 0.9069], ["Al", 0.1517, 0.6374, 0.7164], ["O", 0.2394, 0.7757, 0.7155], ["O", 0.3802, 0.4824, 0.6599], ["Al", 0.4084, 0.3566, 0.5352], ["Al", 0.1946, 0.8957, 0.6826], ["Zr", 0.0513, 0.2923, 0.6114], ["O", 0.3772, 0.9052, 0.9882], ["O", 0.6275, 0.6335, 0.9737], ["O", 0.4302, 0.4759, 0.8305], ["Zr", 0.7886, 0.3457, 0.8134], ["Zr", 0.0186, 0.8376, 0.8007], ["O", 0.0061, 0.0389, 0.8019], ["O", 0.3452, 0.6896, 0.7991], ["O", 0.5981, 0.9475, 0.8055], ["Zr", 0.6002, 0.2191, 0.9084], ["O", 0.3155, 0.7133, 0.5996], ["Zr", 0.4105, 0.6856, 0.863], ["Zr", 0.9681, 0.3769, 0.7092], ["O", 0.1276, 0.6413, 0.6574], ["Al", 0.807, 0.4652, 0.62], ["O", 0.2227, 0.3238, 0.87], ["Zr", 0.6423, 0.8864, 0.8701], ["O", 0.8198, 0.1687, 0.7961], ["O", 0.8973, 0.3675, 0.5868], ["O", 0.3588, 0.3616, 0.7675], ["Zr", 0.279, 0.5159, 0.7951], ["O", 0.9535, 0.3092, 0.8556], ["O", 0.6209, 0.1498, 0.4818], ["O", 0.0945, 0.1265, 0.8803], ["Al", 0.088, 0.0933, 0.5442], ["Zr", 0.2123, 0.8206, 0.5696], ["Zr", 0.9771, 0.7229, 0.6322], ["Al", 0.5481, 0.9234, 0.7507], ["Zr", 0.3022, 0.3515, 0.7008], ["Al", 0.9828, 0.9823, 0.6307], ["O", 0.8766, 0.9023, 0.7572], ["O", 0.1899, 0.97, 0.95], ["O", 0.8178, 0.7829, 0.5101], ["O", 0.0164, 0.7411, 0.9421], ["Al", 0.2343, 0.1681, 0.8646], ["O", 0.5012, 0.174, 0.7887], ["Zr", 0.8906, 0.8543, 0.9129], ["Zr", 0.4411, 0.0399, 0.828], ["O", 0.9094, 0.8755, 0.5966], ["Al", 0.8103, 0.1621, 0.658], ["O", 0.0434, 0.1006, 0.6017], ["O", 0.1218, 0.4628, 0.5899], ["O", 0.8824, 0.8614, 0.9852], ["O", 0.7672, 0.2251, 0.8787], ["O", 0.9393, 0.2495, 0.6578], ["O", 0.4614, 0.0861, 0.5976], ["O", 0.6271, 0.3507, 0.7837], ["O", 0.8853, 0.6769, 0.7858], ["Zr", 0.6409, 0.1372, 0.5591], ["Zr", 0.9105, 0.1062, 0.8556], ["O", 0.2589, 0.5588, 0.8681], ["O", 0.2904, 0.1678, 0.7162], ["O", 0.3985, 0.926, 0.767], ["O", 0.3135, 0.9667, 0.6601], ["O", 0.893, 0.4255, 0.772], ["Zr", 0.3752, 0.4191, 0.8973], ["O", 0.5135, 0.287, 0.6884], ["Zr", 0.5013, 0.3785, 0.6233], ["O", 0.0357, 0.2056, 0.7431], ["O", 0.009, 0.8127, 0.8621], ["O", 0.0999, 0.8734, 0.6367], ["Zr", 0.1757, 0.091, 0.7589], ["O", 0.7669, 0.4813, 0.8577], ["Al", 0.0817, 0.0731, 0.9337], ["O", 0.8475, 0.4511, 0.6743], ["O", 0.1313, 0.6249, 0.9896], ["O", 0.5671, 0.0536, 0.879], ["Zr", 0.6647, 0.589, 0.8998], ["Zr", 0.6022, 0.2109, 0.7356], ["Al", 0.8515, 0.9031, 0.5435], ["O", 0.8952, 0.5898, 0.5998], ["O", 0.4394, 0.308, 0.9472], ["O", 0.4306, 0.4333, 0.4885], ["O", 0.1005, 0.9835, 0.7148], ["O", 0.9647, 0.4859, 0.5181], ["O", 0.5253, 0.292, 0.5634], ["Zr", 0.9061, 0.0803, 0.7444], ["Zr", 0.7934, 0.759, 0.738], ["O", 0.1063, 0.1617, 0.9787], ["Zr", 0.2629, 0.5539, 0.6178], ["O", 0.7715, 0.1909, 0.7138], ["O", 0.3176, 0.2262, 0.5221], ["O", 0.1339, 0.3608, 0.6728], ["O", 0.814, 0.5394, 0.9463], ["Al", 0.4771, 0.3325, 0.807], ["O", 0.3717, 0.4524, 0.5781], ["O", 0.0268, 0.5397, 0.7229], ["O", 0.0448, 0.2472, 0.5428], ["O", 0.4678, 0.0169, 0.5173], ["O", 0.756, 0.7467, 0.8989], ["O", 0.6262, 0.6182, 0.4857], ["O", 0.2543, 0.525, 0.7297], ["O", 0.1019, 0.4706, 0.8087], ["O", 0.704, 0.1749, 0.6185], ["O", 0.8979, 0.3369, 0.4688], ["O", 0.1829, 0.9061, 0.7923], ["Al", 0.0842, 0.3963, 0.8588], ["O", 0.8855, 0.0299, 0.6717], ["O", 0.4752, 0.2829, 0.864], ["O", 0.9827, 0.983, 0.5195], ["O", 0.2591, 0.7895, 0.5101], ["O", 0.772, 0.2495, 0.5257], ["O", 0.916, 0.3086, 0.9635], ["O", 0.1185, 0.6112, 0.4775], ["O", 0.1075, 0.6845, 0.7747], ["Al", 0.2901, 0.8135, 0.7697], ["O", 0.5052, 0.8002, 0.9337], ["Zr", 0.3516, 0.9082, 0.9213], ["O", 0.6665, 0.3853, 0.9239], ["O", 0.7352, 0.999, 0.5483], ["Al", 0.3654, 0.0839, 0.5518], ["Al", 0.9927, 0.5615, 0.7788], ["Zr", 0.8503, 0.3838, 0.9119], ["O", 0.0817, 0.6987, 0.5701], ["O", 0.5477, 0.0488, 0.7125], ["O", 0.8101, 0.9528, 0.8566], ["O", 0.6302, 0.806, 0.7316], ["O", 0.3415, 0.2586, 0.6398], ["O", 0.2264, 0.0129, 0.5578], ["Zr", 0.4111, 0.104, 0.6628], ["O", 0.6003, 0.1561, 0.9705], ["Zr", 0.1453, 0.6207, 0.9198], ["O", 0.031, 0.4925, 0.8995], ["O", 0.6534, 0.4563, 0.6183], ["O", 0.7222, 0.9486, 0.9369]]}, "definitions": "The barrier for holes is the channel's valence edge less the insulator's, and that for electrons is the insulator's conduction edge less the channel's. By our own rule, the glass's valence edge passes over one filled level for every 20 anions, which in oxides usually puts it 0.2 to 0.7 eV under the highest, and with nitrogen can put it further. Its conduction edge passes over up to as many empty levels that are spread over fewer than ten atoms.", "run_times": ["r²SCAN and HSE06 on the channel's crystal in our DFT code (8 atoms): 44 s on 16 vCPUs (Intel Xeon).", "melt, quench and vibrations of the glass with PET-MAD, 6 runs (112 atoms): 2,454 to 3,212 s each on 4 vCPUs (AMD EPYC).", "r²SCAN relaxation of the glass in our DFT code, 6 runs (112 atoms): 98 to 473 s each on 16 vCPUs (AMD EPYC, Intel Xeon).", "levels of the glass in our DFT code, once with HSE06 and twice with dielectric-dependent PBE0, 6 runs (112 atoms): 279 to 484 s each on 16 vCPUs (AMD EPYC, Intel Xeon).", "melt and quench of the insulator on the channel with PET-MAD, 10 runs (230 atoms): 677 to 2,663 s each on 16 vCPUs (AMD EPYC, Intel Xeon).", "r²SCAN relaxation of the stack in our DFT code, 10 runs (230 atoms): 258 to 443 s each on 16 vCPUs (AMD EPYC, Intel Xeon)."]}